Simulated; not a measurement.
{"formula": "HfTi6Nb", "space_group": "Amm2", "property": "magnetic ground state among collinear orders", "method": {"name": "r²SCAN", "program": "dft", "known_error": "On metals with no moment on V to Ni or in an f shell in our tests, it told rightly whether a magnet has a net moment or is an antiferromagnet in 4 of 7, gave moments to 7 of 18 that have no magnetic order, and made weak magnets' moments several times too large. Its competing phases and elements may have used any of our builds. Put on one zero, their energies agreed within 0.13 meV per atom in nine of ten, but about one magnetic run in fifty ended in another state."}, "notes": ["The moments are spins alone, and a site's is that within a sphere whose radius is about 0.4 of its atom's shortest bond.", "A label such as Ti1 counts that element's sites, in the structure's order.", "The values with spin–orbit coupling rest on a further run, with no atom moved and the spins started along c. All the others leave it out.", "r²SCAN can give a metal moments that are too large, or that the real one lacks, and can choose the wrong order."], "caution": "Some of these results are doubtful; see the notes after them.", "structure": {"cell": {"a": 4.499, "b": 7.16, "c": 8.959}, "sites": [["Hf", "2a", 0, 0, 0], ["Ti", "2b", 0.5, 0, 0.2222], ["Ti", "2b", 0.5, 0, 0.7698], ["Ti", "4d", 0, 0.2168, 0.2763], ["Ti", "4e", 0.5, 0.216, 0.4992], ["Nb", "2a", 0, 0, 0.5557]], "relaxed_in": "r²SCAN", "starting_structure": "a calculated one from the Alexandria database"}, "values": {"magnetic_order": "antiferromagnetic", "kind_of_order_is_decided_in_this_method": true, "net_moment_μB_per_formula_unit": 0.0, "site_moments_μB": {"Hf": [0.12, -0.12], "Ti1": [0.71, -0.71], "Ti2": [0.11, -0.11], "Ti4": [0.12, -0.12], "Nb": [0.18, -0.18]}, "with_spin_orbit": {"sizes_of_spin_moments_μB": {"Ti": {"from": 0.03, "to": 0.71}, "Nb": 0.18}}, "without_it_on_the_same_k_points": {"sizes_of_spin_moments_μB": {"Ti": {"from": 0.03, "to": 0.71}, "Nb": 0.18}}, "list_of_orders": [{"order": "the ground state's order (spins opposed in none of the Ti1–Ti1 pairs at 4.47 Å and all at 5.74 Å)", "energy_meV_per_magnetic_atom": -3.3}, {"order": "spins opposed in none of the Ti1–Ti1 pairs at 4.47 Å and half at 5.74 Å", "energy_meV_per_magnetic_atom": -0.4}, {"order": "parallel spins", "energy_meV_per_magnetic_atom": 0}, {"order": "spins opposed in all of the Ti1–Ti1 pairs at 4.47 Å and none at 5.74 Å (0.4 μB on only 1/3 of the Ti)", "energy_meV_per_magnetic_atom": 17.5}]}, "ground_state": {"method": "r²SCAN", "program": "dft", "energy_above_hull_meV_per_atom": 80}, "notes_on_the_results": {"notes": ["By their coarse meshes of k-points, the list's energies can be several meV off.", "Spins are parallel out to 4.50 Å, and opposed in all of the Ti1–Ti1 pairs at 5.73 Å and in none at 7.16 Å. The spins form alternating (001) layers, 4.5 Å apart.", "This is the lowest state found from 12 collinear starts. The list's distances and energies, per magnetic atom, are from rougher runs with fewer k-points, on the structure relaxed from parallel spins. With the two compared states relaxed and with the full k-points, this state lies 7.1 meV per magnetic atom below parallel spins. The list leaves out further states, from +20 up. The atoms that count as magnetic here are 1/6 of the Ti.", "By our own fit to the orders' energies, the couplings compete. So a non-collinear order, which this search leaves out, may be lower."]}}